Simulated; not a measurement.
{"formula": "Bi2ZnB2O7", "space_group": "Pba2", "property": "the gap in a hybrid whose share of exact exchange follows the crystal's screening", "method": {"name": "a dielectric-dependent hybrid, starting from the crystal as relaxed in r²SCAN", "program": "dft", "run_in": "DD-r²SCANH with spin–orbit coupling", "in_general": "DD-r²SCANH is r²SCAN with a share 1/ε∞ of exact exchange at every range. Elements beyond Ni bring spin–orbit coupling, except beside some lanthanides. Zero-point motion, narrowing wide gaps by up to 1 eV, is omitted. Allowing for both, over 39 solids (Riemelmoser et al., 2026, Nat. Commun. 17, 8323) its mean error was 0.1 eV for gaps under 4.5 eV and 0.4 above. HSE06 rivals it only below 2 eV. The DFT code gives the permittivity and the levels, and our own scripts find the band edges among them.", "caveats": ["This hybrid has no fitted number, but its authors chose r²SCAN as its base by agreement with measured band gaps, and this crystal may have been among those compared."]}, "notes": ["The DFT code calculated the crystal as relaxed in r²SCAN, with no atom moved, in the dielectric-dependent hybrid DD-r²SCANH, which here is r²SCAN with 23.4% exact exchange at every range."], "structure": {"cell": {"a": 10.831, "b": 11.009, "c": 4.903}, "sites": [["Bi", "4c", 0.0155, 0.1873, 0.0023], ["Bi", "4c", 0.1801, 0.5326, 0], ["Zn", "4c", 0.2411, 0.2597, 0.5111], ["B", "4c", 0.015, 0.6271, 0.4575], ["B", "4c", 0.1159, 0.9802, 0.4974], ["O", "2a", 0, 0, 0.622], ["O", "2b", 0, 0.5, 0.3675], ["O", "4c", 0.0212, 0.6411, 0.7533], ["O", "4c", 0.0861, 0.2981, 0.3336], ["O", "4c", 0.1306, 0.672, 0.3158], ["O", "4c", 0.1346, 0.0234, 0.2424], ["O", "4c", 0.198, 0.9158, 0.6453], ["O", "4c", 0.2, 0.175, 0.8443]], "relaxed_in": "r²SCAN", "starting_structure": "a measured one from the Crystallography Open Database"}, "values": {"band_gap_by_DD-r²SCANH_in_eV": 4.27, "excess_of_the_least_direct_gap_over_the_band_gap_by_DD-r²SCANH_in_eV": 0.25, "electronic_permittivity_by_r²SCAN": 4.28}, "notes_on_the_results": {"notes": ["That share is the inverse of the electronic permittivity, which by perturbation theory in r²SCAN is 4.28, the mean of the principal values 4.13, 4.28 and 4.42.", "Band gap in DD-r²SCANH, with spin–orbit coupling: 4.27 eV, indirect, from Γ to a point near k = (0.06, 0, 0.5). The least direct gap is 4.52 eV, at a point near k = (0.06, 0, 0.5). Without the coupling the band gap is 4.58 eV. The change that the coupling makes was found on a coarser k-mesh. Here k is in the reciprocal axes of the conventional cell."]}, "run_times": {"this_calculation": ["r²SCAN DFPT permittivity and Born charges with their ground state (48 atoms, 16 k-points, 128-point k-mesh for the field's response in a reduced basis): 11 min on 16 vCPUs (Intel Xeon).", "r²SCAN-based global hybrid single point with band energies (48 atoms, 20 k-points, bands at 6 k-points): 3.6 min on 32 vCPUs (AMD EPYC).", "r²SCAN-based global hybrid single point with band energies (48 atoms, 8 k-points, bands at 4 k-points): 8.2 min on 16 vCPUs (Intel Xeon).", "r²SCAN+SOC single point with band energies (48 atoms, 12 k-points, with a search for the band edges over many further k-points): 69 min on 16 vCPUs (AMD EPYC).", "r²SCAN-based global hybrid+SOC single point with band energies (48 atoms, 8 k-points, bands at 2 k-points): 3.0 h on 8 vCPUs (Intel Xeon).", "Together these used 49 vCPU-hours."]}}